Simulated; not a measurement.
{"formula": "Fe2TiO5", "space_group": "Cmcm", "property": "surface energy and band edges", "of": {"face": "(1 1 0)", "termination": "2 O, with O at 0.18 Å beneath it as cut"}, "method": {"name": "r²SCAN+U (U = 2.5 eV on Fe and 1.4 eV on Ti) on a slab, with HSE06 for the band edges that are marked so", "program": "dft", "known_error": "Magnets with a gap are untested, and on ten faces of other crystals ionisation energies were on average 0.8 eV too low in r²SCAN and 0.4 eV off in HSE06, and up to 1.7 and 1.1 too low. No slab in those tests had a U."}, "notes": ["The slab was started in the crystal's magnetic order, and no other was tried at the face.", "The band edges are the crystal's own, and leave out the face's states in the gap.", "The moments are sizes, for each element's outermost atoms, however deep those lie. Each is within a sphere whose radius is about 0.4 of its atom's shortest bond, so a change in that bond at the face changes the value by that alone.", "The cut breaks 7.6 Fe–O (1.95 Å) and 3.8 Ti–O (1.98 Å) bonds per nm², for the two new faces together.", "With a U, the d or f electrons at a face may have several states, and no other was sought.", "The slab is bare and stoichiometric. A learned potential (PET-OMat) chose its cut and starting positions, from which r²SCAN+U relaxed it, with its middle held. A reconstruction may have been missed.", "The remaining notes are on the crystal's structure and ground state.", "A real form can lie above another if it is made at high pressure or temperature. DFT can also misrank two forms, as r²SCAN puts rutile above anatase, and hcp Co above bcc.", "In our tests on oxides, the gap in r²SCAN with a U missed measured ones by 0.5 eV on average, and was about as often too wide as too narrow.", "r²SCAN+U can choose the wrong magnetic order, or give one to a crystal that really has none."], "structure": {"cell": {"a": 3.734, "b": 9.875, "c": 9.945}, "sites": [["Fe", "8f", 0, 0.14, 0.0623], ["Ti", "4c", 0, 0.8191, 0.25], ["O", "4c", 0, 0.2527, 0.25], ["O", "8f", 0, 0.0474, 0.6188], ["O", "8f", 0, 0.3064, 0.5783]], "relaxed_in": "r²SCAN+U (U = 2.5 eV on Fe and 1.4 eV on Ti)", "starting_structure": "a calculated one from the Materials Project", "slab": {"atoms": 96, "thickness_A": 20.9, "surface_cell": {"a": 5.28, "b": 9.95, "gamma": 90.0}}}, "values": {"surface_energy_J_per_m2": 0.96, "ionisation_energy_eV": 6.49, "electron_affinity_eV": 3.9, "ionisation_energy_hse06_eV": 7.15, "electron_affinity_hse06_eV": 3.59, "gap_at_face_eV": 2.38, "empty_surface_states_below_conduction_bottom_eV": 0.21, "tensile_surface_stress_averaged_over_directions_N_per_m": 1.9, "outer_atoms_move_out_from_slab_middle_A": {"O": -0.01}, "moment_within_spheres_of_topmost_atoms_μB": {"Fe": 3.82}, "their_moment_within_spheres_in_the_crystal_μB": {"Fe": 3.9}}, "ground_state": {"method": "r²SCAN+U", "program": "dft", "energy_above_hull_meV_per_atom": 28, "magnetic_order": "antiferromagnetic"}, "notes_on_the_results": {"notes": ["The remaining notes are on the crystal's structure and ground state.", "Another structure of this formula, one from the Materials Project in space group Cmc2_1, lies 9 meV per atom below the crystal."]}, "run_times": {"this_property": ["The learned potential PET-OMat, first guess at the structure, which DFT may not use (32 atoms): 13 s on 4 vCPUs (AMD EPYC).", "The learned potential PET-OMat, screening and relaxations of candidate slabs, 6 runs: from 8 s (at most 96 atoms) to 9.2 min (at most 200 atoms, 7 faces) on 16 vCPUs (AMD EPYC), summing to 20 min.", "r²SCAN+U relaxation in a fixed cell, 8 runs (spin-polarised, cell with vacuum): from 42 s (64 atoms, 8 k-points, 6 steps) to 11 min (288 atoms, 2 k-points, 5 steps) on 16 vCPUs, summing to 36 min.", "r²SCAN+U single point, 13 runs (spin-polarised): from 14 s (32 atoms, 48 k-points) to 15 min (288 atoms, 6 k-points, cell with vacuum) on 16 vCPUs, summing to 43 min.", "r²SCAN+U single point with band energies, 5 runs (spin-polarised): from 10 s (32 atoms, 24 k-points, bands at 1 k-point) to 21 min (288 atoms, 6 k-points, bands at 9 k-points, cell with vacuum) on 16 vCPUs, summing to 46 min.", "HSE06 single point with band energies (32 atoms, 24 k-points, bands at 1 k-point, spin-polarised): 93 s on 16 vCPUs (AMD EPYC).", "HSE06 single point, 2 runs (64 atoms, 6 k-points, spin-polarised, cell with vacuum): 3.4 to 5.3 min each on 16 vCPUs (Intel Xeon).", "Together these used 41 vCPU-hours.", "These runs were for 4 cuts of its faces together."]}}